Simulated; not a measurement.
{"formula": "Ca2MgAg", "space_group": "Amm2", "property": "Bader charges", "method": {"name": "r²SCAN, with Bader's analysis of the density", "program": "our DFT code", "known_error": "In our tests on over 100 crystals, our DFT code's and VASP's mean charges of an element differed by 0.01 e in the median, and by about 0.3 e at most, in perchlorates, where our DFT code's match a calculation with all the electrons."}, "notes": ["A Bader charge is not an oxidation state: in a salt it's usually smaller, and in an alloy it also counts how the atoms share the space.", "Our own script averages the atoms' charges, and gives any maximum of the density on a bond between two like atoms of a non-metal or metalloid to those atoms.", "Electrons between the atoms, as in an electride, count as an atom's unless the density has a maximum there."], "values": {"mean_charges_e": {"Ca": 1.27, "Mg": -0.32, "Ag": -2.23}, "mean_basin_volumes_Å3": {"Ca": 18.3, "Mg": 33.1, "Ag": 49.5}}, "structure": {"cell": {"a": 4.653, "b": 4.268, "c": 11.999}, "sites": [["Ca", "2a", 0, 0, 0], ["Ca", "2b", 0.5, 0, 0.2993], ["Mg", "2a", 0, 0, 0.7107], ["Ag", "2b", 0.5, 0, 0.5799]], "relaxed_in": "r²SCAN", "starting_structure": "a calculated one from the Open Quantum Materials Database"}, "ground_state": {"method": "r²SCAN", "program": "our DFT code", "energy_above_hull_meV_per_atom": 74, "magnetic_order": "none"}, "run_times": {"this_property": ["Our DFT code, r²SCAN single point with Bader charges (4 atoms, 1,920 k-points): 48 s on 4 vCPUs (Intel Xeon)."]}}